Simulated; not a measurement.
{"formula": "VSeS", "space_group": "R-3m", "property": "magnetic moments under pressure", "method": {"name": "r²SCAN+rVV10, from cells of slightly less and more volume with the shape and atoms relaxed, at 0 K", "program": "dft", "known_error": "In our tests of r²SCAN on three strongly magnetic metals, the net moment's fall with pressure was within 12% of the measured one in two of them, but three times too small in YFe₂, and in 29 crystals whose d ln m/d ln V was 1 or more, another meta-GGA found no magnetic order in half, and typically differed by a factor of two in the rest."}, "notes": ["Its molecules, chains or layers are only weakly bound to one another, so the modulus, and any slope per GPa, is rough.", "The remaining notes are on the crystal's structure and ground state.", "Without a U, r²SCAN+rVV10 can turn an insulating sulfide or selenide with moments into a metal, as r²SCAN did GaV₄S₈ in our tests, though most such metals had no gap in HSE06 either.", "r²SCAN+rVV10 can give a metal moments that are too large, or that the real one lacks, and can choose the wrong order."], "caution": "The crystal's structure or ground state is in some doubt; see the notes after the results.", "structure": {"cell": {"a": 3.328, "c": 36.158}, "sites": [["V", "6c", 0, 0, 0.0769], ["Se", "6c", 0, 0, 0.2119], ["S", "6c", 0, 0, 0.3731]], "relaxed_in": "r²SCAN+rVV10", "starting_structure": "a calculated one from the Alexandria database"}, "values": {"log_moment_slope_with_log_volume": 0.53, "hydrostatic_bulk_modulus_GPa": 33.8}, "ground_state": {"method": "r²SCAN+rVV10", "program": "dft", "energy_above_hull_meV_per_atom": 43, "magnetic_order": "ferromagnetic", "kind_of_order_is_decided_in_this_method": false}, "notes_on_the_results": {"notes": ["With 2% less and more volume (steps of 0.02 in ln V), and the shape and atoms relaxed, in the same magnetic order, the pressure changes by +0.75 and −0.60 GPa, which is a bulk modulus of 33.8 GPa. Each 1% of volume changes a by 0.15% and c by 0.69%.", "The integral of the spin density's size, which is 0.56 μB per atom, changes by −1.12% when squeezed and by +1.00% when stretched, so d ln m/d ln V is 0.53. The net moment changes by −0.001 and +0.001 μB per formula unit.", "The remaining notes are on the crystal's structure and ground state.", "The crystal's relaxation began in space group C2/m with 6 atoms in the primitive cell, and ended within 0.03 Å of the higher symmetry of space group R-3m.", "The magnetic order is undecided, since the lowest states are too close to rank with confidence."]}, "run_times": {"this_property": ["r²SCAN+rVV10 relaxation in a fixed cell, 9 runs (6 atoms, 768 k-points, spin-polarised): from 25 s (2 steps) to 1.9 min (4 steps) on 16 vCPUs (AMD EPYC), summing to 7.7 min."]}}